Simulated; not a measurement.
{"formula": "LaRu2Al3", "space_group": "Cmcm", "property": "electric field gradients and quadrupole couplings", "method": {"name": "r²SCAN", "program": "dft", "known_error": "In our tests on 74 crystals, 83 quadrupole couplings of various elements lay typically 10% from the measured ones, and within 25% four times in five, though small ones can be far off."}, "notes": ["The gradients are for atoms at rest. Vzz is the tensor's principal value of largest size. A coupling is the size of eQVzz/h, for the isotope's tabulated quadrupole moment Q (Stone, IAEA, INDC(NDS)-0833, 2021). A site's number counts its element's sites in the structure's order."], "caution": "Some of these results are doubtful; see the notes after them.", "values": {"sites": {"La": {"Vzz_1e21_V_per_m2": -13.0, "asymmetry": 0.53, "isotope": "139La", "quadrupole_coupling_size_MHz": 64.5, "highest_NQR_line_MHz": 13.4}, "Ru": {"Vzz_1e21_V_per_m2": -13.3, "asymmetry": 0.11, "isotope": "101Ru", "quadrupole_coupling_size_MHz": 148, "highest_NQR_line_MHz": 44.3}, "Al1": {"Vzz_1e21_V_per_m2": -3.87, "asymmetry": 0.89, "Vzz_axis": "along a", "isotope": "27Al", "quadrupole_coupling_size_MHz": 13.7, "highest_NQR_line_MHz": 3.7}, "Al2": {"Vzz_1e21_V_per_m2": -3.26, "asymmetry": 0.93, "Vzz_axis": "at 38° to its shortest bond (to Ru)", "isotope": "27Al", "quadrupole_coupling_size_MHz": 11.6, "highest_NQR_line_MHz": 3.09}}}, "structure": {"cell": {"a": 10.003, "b": 7.784, "c": 5.72}, "sites": [["La", "4c", 0, 0.1539, 0.25], ["Ru", "8e", 0.2969, 0, 0], ["Al", "4c", 0, 0.5521, 0.25], ["Al", "8g", 0.1932, 0.7773, 0.25]], "relaxed_in": "r²SCAN", "starting_structure": "a calculated one from the Alexandria database"}, "ground_state": {"method": "r²SCAN", "program": "dft", "energy_above_hull_meV_per_atom": 88, "magnetic_order": "none"}, "notes_on_the_results": {"notes": ["By Löwdin's projections, Al1's p orbital along the axis of Vzz holds 0.80 electrons, and the two across it 0.68 each on average; Al2's p orbital along the axis of Vzz holds 0.77 electrons, and the two across it 0.68 each on average. These counts move charge from anions to cations, so they compare only between sites with like neighbours, and to about 0.03 electron. In our tests an imbalance of under 0.2 electron followed the gradient poorly.", "At La and Ru, a coarser mesh of k-points may change the gradient by up to a quarter, or by 0.04 × 10²¹ V/m² where it is small.", "Where the asymmetry is near 1, Vzz's sign and axis say little."]}, "run_times": {"this_property": ["r²SCAN single point with electric field gradients, 2 runs (12 atoms): 9 s (420 k-points) and 13 s (900 k-points) on 16 vCPUs (AMD EPYC).", "r²SCAN single point (12 atoms, 420 k-points): 11 s on 16 vCPUs (AMD EPYC).", "Together these used 8.8 vCPU-minutes."]}}